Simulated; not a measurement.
{"formula": "Cr3MnRh4", "space_group": "I4/mmm", "property": "altermagnetism and spin splitting", "method": {"name": "r²SCAN", "program": "dft", "known_error": "Its classing of a given order agreed with a second analysis for all 137 antiferromagnets in our tests, so it is as sure as the calculated order and structure."}, "notes": ["The remaining notes are on the crystal's structure and ground state.", "r²SCAN can give a metal moments that are too large, or that the real one lacks, and can choose the wrong order.", "r²SCAN's large moments on Cr made several metals' volumes over 5% too large in our tests."], "values": {"is_altermagnet": false, "largest_spin_moment_within_a_sphere_μB": 3.7}, "structure": {"cell": {"a": 3.867, "c": 14.579}, "sites": [["Cr", "2a", 0, 0, 0], ["Cr", "4e", 0, 0, 0.252], ["Mn", "2b", 0, 0, 0.5], ["Rh", "8g", 0, 0.5, 0.1257]], "relaxed_in": "r²SCAN", "starting_structure": "a calculated one from the Alexandria database"}, "ground_state": {"method": "r²SCAN", "program": "dft", "energy_above_hull_meV_per_atom": 0, "magnetic_order": "antiferromagnetic"}, "notes_on_the_results": {"notes": ["In the calculated order, spins are opposed in all of the Cr1–Mn pairs at 2.73 Å and in all of the Cr2–Cr2 pairs at 2.73 Å. An element's sites are numbered as they come in the structure. The real crystal's pattern can be another.", "It isn't an altermagnet, since a translation takes one spin's atoms to the other's, which makes the two spins' bands the same at every k-point. None of the orders that were searched is one."]}}